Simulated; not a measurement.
{"formula": "Hf3AlB8", "space_group": "P6/mmm", "property": "Bader charges", "method": {"name": "r²SCAN, with Bader's analysis of the density", "program": "our DFT code", "known_error": "In our tests on over 100 crystals, our DFT code's and VASP's mean charges of an element differed by 0.01 e in the median, and by about 0.3 e at most, in perchlorates, where our DFT code's match a calculation with all the electrons."}, "notes": ["Sites are numbered by element in the order of the structure's list, and are given only where an element's atoms differ by 0.05 e or more.", "A Bader charge is not an oxidation state: in a salt it's usually smaller, and in an alloy it also counts how the atoms share the space.", "Our own script averages the atoms' charges, and gives any maximum of the density on a bond between two like atoms of a non-metal or metalloid to those atoms.", "Electrons between the atoms, as in an electride, count as an atom's unless the density has a maximum there.", "The values leave out spin–orbit coupling."], "structure": {"cell": {"a": 3.092, "c": 13.857}, "sites": [["Hf", "1a", 0, 0, 0], ["Hf", "2e", 0, 0, 0.2516], ["Al", "1b", 0, 0, 0.5], ["B", "4h", "1/3", "2/3", 0.1263], ["B", "4h", "1/3", "2/3", 0.3835]], "relaxed_in": "r²SCAN", "starting_structure": "a calculated one, made by putting other elements into a structure from the Materials Project or the Crystallography Open Database and relaxing it with the learned potential PET-OMat"}, "values": {"mean_charges_e": {"Hf": 1.65, "Al": 2.35, "B": -0.91}, "charges_of_unlike_sites_e": {"B1": -0.85, "B2": -0.98}, "mean_basin_volumes_Å3": {"Hf": 11.5, "Al": 4.3, "B": 9.5}}, "ground_state": {"method": "r²SCAN", "program": "our DFT code", "energy_above_hull_meV_per_atom": 50, "magnetic_order": "none"}, "run_times": {"this_property": ["Our DFT code, r²SCAN single point with Bader charges (12 atoms, 1,024 k-points): 26 s on 4 vCPUs (AMD EPYC)."]}}